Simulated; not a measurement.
{"subject": "Segregation of Ni to the coincidence interface of Cu(111) with Ru(0001)", "series": ["Guests at the coincidence interface of Cu(111) with Ru(0001), in which the guest changes", "Ni at the interfaces of Cu (fcc), in which the other material or the faces that meet changes"], "method": "Plane-wave PAW r²SCAN, at a cutoff of 480 eV, with no spin–orbit coupling, zero-point energy or entropy. The periodic cell has 139 sites and one guest for every 0.72 nm² of the interface, 9.1 Å from its images. Its size is fixed, and its second interface, whose atoms are held, is 14.7 Å away across the Cu. The learned potential PET-MAD proposed forms at the interface from 25 starts. r²SCAN relaxed 9 of those forms, mostly the likeliest to be lowest. The perfect crystal, in a cell of 108 sites, was searched likewise. The starts had the guest both on sites and in holes, and an atom that it replaces goes to the perfect crystal. A guest beside a vacancy wasn't tried, and a large one may lie lower there. Nor was it tried on the sites of the Ru or inside that, where it may lie lower. Relaxations ran to 0.015 eV/Å, looser than the program's default, on 6 k-points with a Gaussian smearing of 0.25 eV. Each energy is a single point on 35 k-points, at a smearing of 0.15 eV, with a search for lower electronic states, extrapolated to no smearing. In those the program solves a few k-points and interpolates to the rest, which isn't its default, and the search's trials take a coarser mesh. The other cells' meshes are about as dense. The other methods are such single points on r²SCAN's lowest structures, scaled to their own volume of Cu: PBEsol (360 eV, lengths × 0.9964) and RPBE (360 eV, lengths × 1.0269). Neighbours are an element's atoms up to 1.25 times as far as its nearest. A segregation energy is a form's energy less that of the guest's lowest form in the perfect crystal, so a negative one means that the interface binds it. Whether the guest would dissolve or precipitate isn't tested.", "known_errors": "In our tests on 6 cases at interfaces, twice the area moved the lowest segregation energy by 0.04 eV on average (8% of the mean size, and at most 0.11 eV), and the change in the work of separation by 0.07 eV on average (8% of the mean size, and at most 0.18 eV). Harder searches on other potentials found a form over 0.05 eV lower, in the bulk or at the interface, in none of 20 random cases, and on the faces in 4 of 20. None of those tests had a compound wire or SiO2. ", "lab_check": "Too few measurements could be compared to pass or fail our segregation energies at interfaces. Against the only one, a loosely measured enthalpy at Al's interface with Al₂O₃, r²SCAN bound the guest too weakly, by 57% of the measured size.", "clean_interface": {"method": "r²SCAN", "surface_cells_of_wire_and_partner": [13, 12], "angle_between_their_shortest_lattice_vectors_deg": 16.1, "wire_strain_percent": 0, "partner_principal_strains_percent": [-2.7, -2.7], "wire_thickness_A": 14.7, "partner_thickness_A": 8.7, "wire_atoms_in_a_full_layer": 13, "wire_atoms_added_at_the_interface": 0, "wires_outer_layers": [{"atoms": 13, "spacing_from_the_partners_first_layer_A": 2.29}], "pairs_across_the_interface": {"Cu-Ru": {"shortest_A": 2.47, "within_3.34_A": {"pairs_per_nm2": 58.4, "mean_A": 2.85}}}, "work_of_separation_J_m2": 3.27, "work_of_parting_one_layer_within_the_wire_J_m2": 3.22, "found_by": "learned potentials' searches over translations and the number of the wire's atoms, with the lowest forms relaxed in r²SCAN. The orientation and termination were chosen, and the interface was kept sharp."}, "in_the_perfect_crystal": [{"form": "in place of Cu", "r²SCAN": {"site_without_the_guest": {"neighbours": "12 Cu at a mean 2.53 Å", "Voronoi_volume_A3": 11.4}, "guest_to_neighbours_A": {"Cu": [2.51, 2.51, 2.52, 2.52, 2.52, 2.52, 2.52, 2.52, 2.52, 2.52, 2.52, 2.52]}, "guest_Voronoi_volume_A3": 11.3, "largest_move_of_the_host_A": 0.01, "guest_Bader_charge_e": -0.08, "guest_Hirshfeld_moment_muB": 0.0}, "PBEsol": {"guest_Hirshfeld_moment_muB": 0.0}, "RPBE": {"guest_Hirshfeld_moment_muB": 0.0}}], "at_the_interface": [{"form": "in place of Cu, 1.1 Å from the plane", "such_places_per_nm2": 1.39, "r²SCAN": {"site_without_the_guest": {"neighbours": "9 Cu at a mean 2.54 Å and 3 Ru at a mean 2.68 Å", "Voronoi_volume_A3": 12.0}, "guest_to_neighbours_A": {"Cu": [2.46, 2.47, 2.47, 2.56, 2.57, 2.57, 2.58, 2.59, 2.59], "Ru": [2.61, 2.62, 2.63]}, "guest_Voronoi_volume_A3": 11.8, "largest_move_of_the_host_A": 0.04, "guest_Bader_charge_e": -0.06, "guest_Hirshfeld_moment_muB": 0.0, "segregation_energy_eV": -0.04}, "PBEsol": {"guest_Hirshfeld_moment_muB": 0.0}, "RPBE": {"guest_Hirshfeld_moment_muB": 0.0}}, {"form": "in place of Cu, 1.1 Å from the plane", "such_places_per_nm2": 4.17, "r²SCAN": {"site_without_the_guest": {"neighbours": "9 Cu at a mean 2.54 Å and 3 Ru at a mean 2.73 Å", "Voronoi_volume_A3": 12.2}, "guest_to_neighbours_A": {"Cu": [2.41, 2.49, 2.53, 2.57, 2.57, 2.57, 2.59, 2.59, 2.61], "Ru": [2.5, 2.68, 2.81]}, "guest_Voronoi_volume_A3": 12.0, "largest_move_of_the_host_A": 0.05, "guest_Bader_charge_e": -0.05, "guest_Hirshfeld_moment_muB": 0.0, "segregation_energy_eV": -0.03}}, {"form": "in place of Cu, 1.2 Å from the plane (the roomiest site)", "such_places_per_nm2": 4.17, "r²SCAN": {"site_without_the_guest": {"neighbours": "9 Cu at a mean 2.52 Å and 1 Ru at a mean 2.47 Å", "Voronoi_volume_A3": 12.2}, "guest_to_neighbours_A": {"Ru": [2.38], "Cu": [2.45, 2.47, 2.49, 2.49, 2.5, 2.51, 2.54, 2.58, 2.58]}, "guest_Voronoi_volume_A3": 12.0, "largest_move_of_the_host_A": 0.07, "guest_Bader_charge_e": -0.04, "guest_Hirshfeld_moment_muB": 0.0, "segregation_energy_eV": -0.03}}, {"form": "in place of Cu, 1.1 Å from the plane", "such_places_per_nm2": 4.17, "r²SCAN": {"site_without_the_guest": {"neighbours": "9 Cu at a mean 2.53 Å and 3 Ru at a mean 2.80 Å", "Voronoi_volume_A3": 12.2}, "guest_to_neighbours_A": {"Cu": [2.44, 2.45, 2.46, 2.51, 2.53, 2.58, 2.61, 2.62, 2.63], "Ru": [2.44, 2.77, 3.02]}, "guest_Voronoi_volume_A3": 12.0, "largest_move_of_the_host_A": 0.06, "guest_Bader_charge_e": -0.05, "guest_Hirshfeld_moment_muB": 0.0, "segregation_energy_eV": -0.02}}, {"form": "in place of Cu, 1.1 Å from the plane", "such_places_per_nm2": 4.17, "r²SCAN": {"site_without_the_guest": {"neighbours": "9 Cu at a mean 2.54 Å and 3 Ru at a mean 2.81 Å", "Voronoi_volume_A3": 12.2}, "guest_to_neighbours_A": {"Cu": [2.41, 2.43, 2.52, 2.53, 2.57, 2.57, 2.57, 2.6, 2.63], "Ru": [2.49, 2.63]}, "guest_Voronoi_volume_A3": 12.0, "largest_move_of_the_host_A": 0.05, "guest_Bader_charge_e": -0.05, "guest_Hirshfeld_moment_muB": 0.0, "segregation_energy_eV": -0.02}}, {"form": "in place of Cu, 3.3 Å from the plane (the tightest site)", "such_places_per_nm2": 1.39, "r²SCAN": {"site_without_the_guest": {"neighbours": "12 Cu at a mean 2.52 Å", "Voronoi_volume_A3": 11.3}, "guest_to_neighbours_A": {"Cu": [2.48, 2.48, 2.48, 2.49, 2.5, 2.5, 2.51, 2.51, 2.51, 2.55, 2.55, 2.55]}, "guest_Voronoi_volume_A3": 11.2, "largest_move_of_the_host_A": 0.04, "guest_Bader_charge_e": -0.08, "guest_Hirshfeld_moment_muB": 0.0, "segregation_energy_eV": 0.03}}], "lowest_form": {"segregation_energy_eV": {"r²SCAN": -0.04, "PBEsol": -0.05, "RPBE": -0.03}, "agreement": "In r²SCAN, PBEsol and RPBE the value is within 0.05 eV of zero."}, "cohesion": {"method": "The cell is parted between its two materials by 13 Å of vacuum, with a dipole correction, and relaxed. The change in the work of separation is the guest's energy on the faces less that in its lowest form at the interface (Rice and Wang's measure), so a positive one strengthens it and a negative one embrittles it. This is ideal brittle parting, with no plasticity, and it matters only as far as the guest gathers there. r²SCAN relaxed 4 of the potential's forms on the faces. The two materials stay joined at the cell's second interface.", "lab_check": "This sort missed its lab check, of the sign of a guest's effect on adhesion. With the guest in the lowest form that counted on either face, r²SCAN (in some cases r²SCAN+rVV10) had the right sign in 12 of 13 cases where it lowers a measured adhesion, and in 6 of 11 where it raises one (3 of 11 before we found values on oxides' faces unsound, and stopped counting them). With the guest kept on the wire's face those were 9 of 13 and 9 of 11. Most of the measurements are loose, and a bare face can be far more reactive than a real one.", "doubts": ["Some of these results are doubtful; see the notes after them."], "with_the_guest_on_the_face_of_the_wire": {"form": "in place of Cu, 2.0 Å beneath the outermost plane of the face of Cu", "r²SCAN": {"site_without_the_guest": {"neighbours": "12 Cu at a mean 2.52 Å", "Voronoi_volume_A3": 11.4}, "guest_to_neighbours_A": {"Cu": [2.49, 2.49, 2.49, 2.51, 2.52, 2.52, 2.52, 2.52, 2.52, 2.52, 2.52, 2.52]}, "guest_Voronoi_volume_A3": 11.2, "largest_move_of_the_host_A": 0.04, "guest_Bader_charge_e": -0.06, "guest_Hirshfeld_moment_muB": 0.0, "change_in_work_function_eV": 0.01, "segregation_energy_eV": 0.04}, "PBEsol": {"guest_Hirshfeld_moment_muB": 0.0}, "RPBE": {"guest_Hirshfeld_moment_muB": 0.0}, "change_in_work_of_separation_eV_per_guest": {"r²SCAN": 0.08, "PBEsol": 0.08, "RPBE": 0.07}, "at_this_coverage": {"r²SCAN": {"J_m2": 0.02, "percent_of_the_clean_work": 0.5}}, "agreement": "The methods agree on the sign. In r²SCAN, PBEsol and RPBE it raises the work of separation of the interface. They span 0.01 eV, or 12% of the largest."}, "with_the_guest_on_the_face_of_the_other_material": {"form": "added, 1.8 Å beyond the outermost plane of the face of Ru", "r²SCAN": {"guest_to_neighbours_A": {"Ru": [2.38, 2.38, 2.39]}, "largest_move_of_the_host_A": 0.07, "guest_Bader_charge_e": 0.05, "guest_Hirshfeld_moment_muB": 0.35, "change_in_work_function_eV": -0.5, "segregation_energy_eV": 0.82}, "PBEsol": {"guest_Hirshfeld_moment_muB": 0.0}, "RPBE": {"guest_Hirshfeld_moment_muB": 0.0}, "change_in_work_of_separation_eV_per_guest": {"r²SCAN": 0.86, "PBEsol": 0.89, "RPBE": 0.61}, "at_this_coverage": {"r²SCAN": {"J_m2": 0.19, "percent_of_the_clean_work": 5.9}}, "agreement": "The methods agree on the sign. In r²SCAN, PBEsol and RPBE it raises the work of this parting, which isn't the easiest. They span 0.28 eV, or 31% of the largest."}, "notes_on_the_results": {"doubts": ["The clean Cu parts more easily within itself, so this isn't where the joint would break, and its own atoms may also gain by staying on the other face."]}}, "structure": {"about": "The lowest form at the interface, relaxed in r²SCAN, in Å, from the guest outwards. The interface is normal to z.", "cell": [[8.849, 2.189, 0.0], [-6.32, 6.568, 0.0], [0.0, 0.0, 23.36]], "atoms": "Ni 0.00 0.00 0.00; Cu -1.33 -2.06 -0.11; Cu -1.12 2.20 -0.10; Cu 2.46 -0.13 -0.11; Cu -1.26 0.71 -2.12; Cu 1.24 0.74 -2.12; Cu 0.02 -1.44 -2.12; Cu 1.31 2.22 -0.08; Cu -2.59 0.03 -0.08; Cu 1.28 -2.25 -0.08; Ru 0.38 1.43 2.15; Ru 1.03 -1.07 2.15; Ru -1.46 -0.39 2.15; Cu 0.01 2.94 -2.18; Cu -2.55 -1.45 -2.19; Cu 2.54 -1.48 -2.19; Ru 2.96 0.75 2.18; Ru -2.16 2.19 2.19; Ru -0.85 -2.97 2.18; Cu -3.74 2.15 -0.06; Cu -2.51 2.87 -2.19; Cu -1.23 -3.61 -2.20; Cu 3.74 0.74 -2.20; Cu 2.52 2.94 -2.16; Cu -3.81 0.71 -2.16; Cu 1.29 -3.66 -2.16; Cu -0.02 1.46 -4.22; Cu 1.26 -0.72 -4.22; Cu -1.26 -0.74 -4.22; Cu 3.88 -2.29 -0.20; Ru 3.54 -1.80 2.20; Ru 2.30 3.24 2.19; Ru -0.25 3.96 2.20; Ru 1.46 0.36 4.29; Ru 1.64 -3.64 2.19; Ru -1.08 1.08 4.29; Ru -0.44 -1.47 4.29; Ru -3.34 -2.20 2.20; Ru -3.99 0.37 2.19; Cu 4.93 -0.01 -0.20; Cu -5.12 -0.02 -0.07; Cu 2.50 1.47 -4.23; Cu 0.02 -2.91 -4.23; Cu -2.53 1.43 -4.23; Ru 0.83 2.91 4.30; Ru 2.09 -2.20 4.30; Ru -2.97 -0.74 4.30; Cu 5.06 -1.46 -2.24; Cu 1.26 3.66 -4.24; Cu 2.53 -2.93 -4.24; Cu 3.78 -0.73 -4.26; Cu -1.27 3.64 -4.26; Cu -3.81 -0.74 -4.24; Cu -2.52 -2.91 -4.26; Ru 3.99 -0.36 4.28; Ru -1.71 3.64 4.28; Ru 3.35 2.19 4.32; Ru -3.61 1.81 4.32; Cu -0.01 0.00 -6.30; Ru 0.40 1.46 6.45; Ru 1.04 -1.10 6.46; Ru -1.50 -0.38 6.46; Cu -6.30 2.26 -0.06; Cu 6.39 -2.06 -0.19; Cu -5.06 1.46 -4.22; Cu 1.24 2.19 -6.29; Cu 1.26 -2.18 -6.30; Cu 2.51 0.01 -6.30; Cu -2.53 -0.01 -6.29; Cu -1.28 2.18 -6.30; Cu -1.26 -2.19 -6.30; Ru 2.93 0.72 6.46; Ru -2.12 2.18 6.46; Ru -0.86 -2.92 6.46; Ru 3.57 -1.83 6.44; Ru 2.29 3.29 6.48; Ru -4.03 0.35 6.48; Cu -3.80 2.19 -6.29; Cu 3.78 -2.19 -6.31; Ru 6.52 -1.11 4.28; Ru -6.12 2.54 4.32; Cu -5.07 0.00 -6.29; Cu 5.05 0.00 -6.31; Ru 5.46 -0.01 6.44; Ru -4.65 2.92 6.48; Cu 1.24 0.74 -8.37; Cu 0.00 -1.46 -8.37; Cu -1.28 0.72 -8.37; Ru 1.43 0.38 8.58; Ru -0.42 -1.45 8.58; Ru -1.08 1.07 8.58; Cu 2.52 -1.44 -8.37; Cu -0.04 2.91 -8.37; Cu -2.52 -1.47 -8.37; Ru 2.12 -2.20 8.57; Ru 0.81 2.95 8.57; Ru -3.00 -0.76 8.57; Cu 2.50 2.92 -8.34; Cu 1.25 -3.64 -8.34; Cu -6.33 2.19 -6.29; Cu 6.31 -2.19 -6.31; Cu -3.80 0.72 -8.34; Cu 3.78 0.74 -8.36; Cu -1.28 -3.66 -8.36; Ru 6.08 -2.55 6.44; Cu -2.55 2.92 -8.36; Ru 3.30 2.19 8.56; Ru 0.21 -3.97 8.56; Ru 3.95 -0.38 8.57; Ru -3.58 1.78 8.56; Ru -1.68 3.63 8.57; Ru -2.34 -3.26 8.57; Cu 5.04 -1.46 -8.38; Cu 1.25 -0.71 -10.46; Cu -0.04 1.45 -10.46; Cu -1.27 -0.74 -10.46; Cu -0.02 0.00 10.80; Cu 2.53 1.46 -10.41; Cu -0.03 -2.93 -10.42; Cu -2.56 1.48 -10.42; Cu 2.49 -2.87 -10.40; Cu 1.21 3.61 -10.40; Cu -3.76 -0.74 -10.40; Cu 3.79 -0.71 -10.45; Cu 1.31 2.07 10.86; Cu 1.11 -2.20 10.86; Cu 2.57 -0.02 10.84; Cu -2.49 0.12 10.86; Cu -1.31 3.66 -10.45; Cu -1.31 2.25 10.84; Cu -1.33 -2.24 10.84; Cu -2.54 -2.95 -10.45; Cu -5.08 1.46 -10.36; Cu 3.71 -2.14 10.82; Cu -3.90 2.30 10.96; Cu 5.11 0.02 10.82; Cu -4.94 0.01 10.96; Cu 6.28 -2.27 10.82; Cu -6.40 2.06 10.96"}, "run_times": ["relaxations with the learned potential PET-MAD, which propose the guest's sites, 3 runs (108 to 139 atoms): 90 to 151 s each on 16 vCPUs (AMD EPYC, Intel Xeon).", "r²SCAN relaxation, 6 runs (108 to 139 atoms): 104 to 736 s each on 8 vCPUs (AMD EPYC).", "r²SCAN single point, with a search for lower electronic states, in the DFT code, 4 runs (108 to 139 atoms): 27 to 103 s each on one H200.", "PBEsol stresses of the perfect crystal, for its lattice, in the DFT code (1 atoms): 4 s on 16 vCPUs (AMD EPYC).", "PBEsol single point, with a search for lower electronic states, in the DFT code, 2 runs (108 atoms): 322 to 393 s each on 8 vCPUs (AMD EPYC).", "RPBE stresses of the perfect crystal, for its lattice, in the DFT code (1 atoms): 5 s on 16 vCPUs (AMD EPYC).", "RPBE single point, with a search for lower electronic states, in the DFT code, 2 runs (108 atoms): 355 to 446 s each on 8 vCPUs (AMD EPYC).", "r²SCAN relaxation, 14 runs (139 to 140 atoms): 285 to 1,252 s each on 16 vCPUs (AMD EPYC, Intel Xeon, Intel Xeon 6975P-C).", "r²SCAN single point, with a search for lower electronic states, in the DFT code, 6 runs (139 atoms): 40 to 54 s each on one H100.", "PBEsol single point, with a search for lower electronic states, in the DFT code (139 atoms): 28 s on one H100.", "PBEsol single point, with a search for lower electronic states, in the DFT code, 2 runs (139 atoms): 25 to 40 s each on one H200.", "RPBE single point, with a search for lower electronic states, in the DFT code (139 atoms): 30 s on one H100.", "RPBE single point, with a search for lower electronic states, in the DFT code, 2 runs (139 atoms): 25 to 39 s each on one H200.", "r²SCAN relaxation (139 atoms): 15 s on one H200.", "r²SCAN single point, with a search for lower electronic states, in the DFT code, 3 runs (139 to 140 atoms): 607 to 2,509 s each on 32 vCPUs (AMD EPYC, AMD EPYC 9755, Intel Xeon).", "PBEsol single point, with a search for lower electronic states, in the DFT code, 2 runs (139 atoms): 760 to 1,222 s each on 16 vCPUs (AMD EPYC, Intel Xeon).", "RPBE single point, with a search for lower electronic states, in the DFT code, 2 runs (139 atoms): 570 to 2,396 s each on 16 vCPUs (AMD EPYC, Intel Xeon).", "PBEsol single point, with a search for lower electronic states, in the DFT code (140 atoms): 649 s on 32 vCPUs (Intel Xeon).", "RPBE single point, with a search for lower electronic states, in the DFT code (140 atoms): 511 s on 32 vCPUs (AMD EPYC)."]}